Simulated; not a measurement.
{"formula": "Li3MgNi3O8", "space_group": "P1", "property": "Bader charges", "method": {"name": "r²SCAN+U (U = 2.4 eV on Ni), with Bader's analysis of the density", "program": "our DFT code", "known_error": "In our tests on over 100 crystals, our DFT code's and VASP's mean charges of an element differed by 0.01 e in the median, and by about 0.3 e at most, in perchlorates, where our DFT code's match a calculation with all the electrons."}, "notes": ["Sites are numbered by element in the order of the structure's list, and are given only where an element's atoms differ by 0.05 e or more.", "A Bader charge is not an oxidation state: in a salt it's usually smaller, and in an alloy it also counts how the atoms share the space.", "Our own script averages the atoms' charges, and gives any maximum of the density on a bond between two like atoms of a non-metal or metalloid to those atoms.", "The remaining notes are on the crystal's structure and ground state.", "In our tests on oxides, the gap in r²SCAN with a U missed measured ones by 0.5 eV on average, and was about as often too wide as too narrow.", "r²SCAN+U can choose the wrong magnetic order, or give one to a crystal that really has none."], "caution": "The crystal's structure or ground state is in some doubt; see the notes after the results.", "values": {"mean_charges_e": {"Li": 0.91, "Mg": 1.73, "Ni": 1.5, "O": -1.12}, "charges_of_unlike_sites_e": {"Ni1": 1.52, "Ni2": 1.54, "Ni3": 1.44, "O1": -1.11, "O2": -1.11, "O3": -1.02, "O4": -1.18, "O5": -1.26, "O6": -1.0, "O7": -1.11, "O8": -1.14}, "mean_basin_volumes_Å3": {"Li": 3.0, "Mg": 4.1, "Ni": 6.9, "O": 12.4}}, "structure": {"cell": {"a": 4.849, "b": 5.031, "c": 5.726, "alpha": 91.28, "beta": 90.82, "gamma": 107.38}, "sites": [["Li", "1a", 0, 0, 0], ["Li", "1a", 0.0139, 0.005, 0.4631], ["Li", "1a", 0.5249, 0.0128, 0.6885], ["Mg", "1a", 0.0167, 0.5107, 0.7216], ["Ni", "1a", 0.014, 0.5024, 0.2241], ["Ni", "1a", 0.5164, 0.5081, 0.4672], ["Ni", "1a", 0.5163, 0.5037, 0.9725], ["O", "1a", 0.2504, 0.7102, 0.9947], ["O", "1a", 0.2559, 0.7157, 0.4632], ["O", "1a", 0.2595, 0.2858, 0.236], ["O", "1a", 0.3099, 0.2907, 0.7068], ["O", "1a", 0.7436, 0.7459, 0.6999], ["O", "1a", 0.7513, 0.7097, 0.227], ["O", "1a", 0.7735, 0.297, 0.4551], ["O", "1a", 0.7803, 0.2948, 0.978]], "relaxed_in": "r²SCAN+U (U = 2.4 eV on Ni)", "starting_structure": "a calculated one from the Materials Project"}, "ground_state": {"method": "r²SCAN+U", "program": "our DFT code", "energy_above_hull_meV_per_atom": 73, "magnetic_order": "ferromagnetic", "kind_of_order_is_decided_in_this_method": false}, "notes_on_the_results": {"notes": ["The remaining notes are on the crystal's structure and ground state.", "The magnetic order is undecided, since the lowest states are too close to rank with confidence.", "The gap depends on the order: in r²SCAN+U and on the same k-points, another state, with opposed spins and no net moment, has a gap that is 0.06 eV wider."]}, "run_times": {"this_property": ["Our DFT code, r²SCAN+U single point with Bader charges (15 atoms, 320 k-points, spin-polarised): 3.1 min on 16 vCPUs (Intel Xeon)."]}}